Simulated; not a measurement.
{"material": "ZrAg", "space_group": "P4/nmm (129)", "method": "Plane-wave PAW DFT in our DFT code, on a perfect, fully ordered crystal, which may really be disordered, or stable only at another pressure or temperature. The main method, r²SCAN, relaxed it at 0 K within its space group, and searched its primitive cell for a lower electronic or magnetic state. Its Fermi surface is in r²SCAN, PBEsol, LAK (the meta-GGA of Lebeda, Aschebrock and Kümmel), HSE06 and r²SCAN with spin–orbit coupling, all from that structure and any moments, with no further search. Spin–orbit coupling is left out unless it's named. The interpolated bands were cut into sheets at a row of energies, for a thermal mean at 295 K, and Chambers's formula was summed over the electrons' semiclassical orbits on them, without magnetic breakdown. Except in any section on phonons, the scattering isn't calculated. Every state is assumed to have either the same mean free path λ or the same relaxation time, whose size then cancels from the weak-field Hall coefficient.", "definitions": "The Hall tensor R is that of E = (R B) × J, and is negative for electrons. Its mean is a third of its trace. The Hall density is 1/|eR|, from that mean, and counts the carriers only for a single round pocket. ρλ is the resistivity times an equal path, and its mean is that of the mean conductivity. The Hall mobility is the size of the mean R over the mean resistivity, so in an anisotropic metal it mixes directions. It's left out where the anisotropy is extreme, or puts it above the mobility for every choice of axes. The ballistic conductance is per area of the named plane. x lies along a, y in the plane of a and b, and z at right angles to both.", "tests": "Our tests, as shares of a Hall tensor's largest component (or of 0.5e-10 m³/C, if that is more), for assumed scattering: in the main method, finer meshes and sheets moved about 4,000 metals' tensors at 0 K by a median 0.3%, about one in 100 by over 10%, and the worst by 56%. Our own sum over the triangles stands in for the orbits where the usual sheets failed, where ρλ differs over tenfold between directions, or where the tensors at 0 and 295 K lie very far apart. In PBEsol, VASP with BoltzTraP2 repeated 131 cells of up to 8 atoms within a median 2.5% for equal paths and 5% for equal times, though a tenth were over about 20% off, and the worst 73%. The finer settings moved the mean transverse magnetoresistance at 100 T nm by a median 0.3% of itself and up to 20%, where it's over 0.001%. HSE06's k-mesh is twice as coarse as the others', and neither it nor the phonons' meshes were tested.", "lab_check": "Our Hall coefficients missed their lab check, which was fixed beforehand for equal paths. In 15 nonmagnetic compounds at room temperature, two of them silicides and none an aluminide, the main method's differed from the measured ones by a median 59%, with one sign wrong, and 5 of 14 elements' signs were wrong too. For equal times the compounds' differed by 57%, with no sign wrong. With the phonons' own scattering they differed by 39%, with no sign wrong, in the 14 that gave a value. Most of the measurements are of films or were read off figures, and three doubtful ones were left out. Other studies of three of our worst misses, which we looked for only afterwards, differ from those used by up to tenfold and lie nearer to ours, so these figures may overstate our errors up to twofold.", "doubts": ["Some of these results are doubtful; see the notes after them."], "with_the_phonons'_scattering": {"method": "The linearised Boltzmann equation was solved at 295 K, at each functional's own 0 K lattice and without spin–orbit coupling, with harmonic phonons and their couplings from density-functional perturbation theory. It leaves out thermal expansion, anharmonicity, defects and all other scattering. The mean free path is ρλ over the resistivity, averaged over three axes.", "by_method": {"r²SCAN": {"Hall_coefficient_1e-10_m3_C": {"field along a": 2.15, "field along c": 0.486, "mean": 1.59}, "resistivity_uohm_cm": {"along a": 15.1, "along c": 17.7, "mean": 15.9}, "mean_free_path_nm": 8.47, "Hall_mobility_cm2_V_s": 10.0, "cell_lengths_A": [3.479, 3.479, 6.611]}, "PBEsol": {"Hall_coefficient_1e-10_m3_C": {"field along a": 2.51, "field along c": 0.509, "mean": 1.84}, "resistivity_uohm_cm": {"along a": 13.8, "along c": 15.5, "mean": 14.3}, "mean_free_path_nm": 8.93, "Hall_mobility_cm2_V_s": 13.0, "cell_lengths_A": [3.446, 3.446, 6.527]}, "RPBE": {"Hall_coefficient_1e-10_m3_C": {"field along a": 2.31, "field along c": 0.55, "mean": 1.73}, "resistivity_uohm_cm": {"along a": 16.1, "along c": 18.4, "mean": 16.8}, "mean_free_path_nm": 8.21, "Hall_mobility_cm2_V_s": 10.0, "cell_lengths_A": [3.524, 3.524, 6.722]}}, "the_resistivity's_lab_check": "This method missed its lab check. At room temperature the main method differed from the measured phonon-limited resistivities of 10 compounds by a factor of 1.6 on average (7 too low). Studies of one compound can differ by 70%. It differed from 16 less certain values, most of which include defects' resistance, by a factor of 1.9 on average (15 too low)."}, "Hall_coefficient_at_295_K_for_assumed_scattering_1e-10_m3_C": {"r²SCAN": {"equal_mean_free_paths": {"field along a": 1.69, "field along c": -0.579, "mean": 0.936}, "equal_relaxation_times": {"field along a": 1.04, "field along c": 1.02, "mean": 1.03}}, "PBEsol": {"equal_mean_free_paths": {"field along a": 1.62, "field along c": -0.652, "mean": 0.864}, "equal_relaxation_times": {"field along a": 1.34, "field along c": 0.98, "mean": 1.22}}, "LAK": {"equal_mean_free_paths": {"field along a": 1.74, "field along c": -0.449, "mean": 1.01}, "equal_relaxation_times": {"field along a": 0.751, "field along c": 1.16, "mean": 0.889}}, "HSE06": {"equal_mean_free_paths": {"field along a": 1.81, "field along c": -0.281, "mean": 1.12}, "equal_relaxation_times": {"field along a": 0.377, "field along c": 1.1, "mean": 0.618}}, "r²SCAN with spin–orbit coupling": {"equal_mean_free_paths": {"field along a": 1.72, "field along c": -0.587, "mean": 0.951}, "equal_relaxation_times": {"field along a": 1.01, "field along c": 1.02, "mean": 1.01}}}, "its_mean_for_equal_paths": {"sign": "All 5 methods with a value have it positive, though they share that assumption.", "range_across_methods_1e-10_m3_C": 0.256, "as_percent_of_their_mean_size": 26.0}, "from_that_mean": {"r²SCAN": {"sign": "as of holes", "Hall_density_1e22_per_cm3": 6.67, "Hall_density_per_atom": 1.33, "Hall_mobility_for_each_nm_of_path_cm2_V_s": 0.702}, "PBEsol": {"sign": "as of holes", "Hall_density_1e22_per_cm3": 7.23, "Hall_density_per_atom": 1.45, "Hall_mobility_for_each_nm_of_path_cm2_V_s": 0.663}, "LAK": {"sign": "as of holes", "Hall_density_1e22_per_cm3": 6.19, "Hall_density_per_atom": 1.24, "Hall_mobility_for_each_nm_of_path_cm2_V_s": 0.741}, "HSE06": {"sign": "as of holes", "Hall_density_1e22_per_cm3": 5.59, "Hall_density_per_atom": 1.12, "Hall_mobility_for_each_nm_of_path_cm2_V_s": 0.802}, "r²SCAN with spin–orbit coupling": {"sign": "as of holes", "Hall_density_1e22_per_cm3": 6.56, "Hall_density_per_atom": 1.31, "Hall_mobility_for_each_nm_of_path_cm2_V_s": 0.711}}, "by_band_in_r²SCAN_for_equal_paths": {"about": "The bands near the Fermi level, upwards in energy, but for those with next to no part. Two that a screw axis sticks together on a face of the zone count as one.", "bands": [{"percent_of_the_conductivity": 100.0, "part_of_the_mean_Hall_coefficient_1e-10_m3_C": 0.936}]}, "magnetoresistance": {"about": "The rise of the resistivity in a field, in % and to no finer than 0.001, for equal paths. It depends only on the field times the path. A mean is over fields and currents along x, y and z. These values have no lab check.", "transverse_mean": {"r²SCAN": {"100 T nm": 0.38, "1000 T nm": 20.0}, "PBEsol": {"100 T nm": 0.39, "1000 T nm": 20.0}, "LAK": {"100 T nm": 0.38, "1000 T nm": 20.0}, "HSE06": {"100 T nm": 0.46, "1000 T nm": 21.0}, "r²SCAN with spin–orbit coupling": {"100 T nm": 0.63, "1000 T nm": 22.0}}, "longitudinal_mean": {"r²SCAN": {"100 T nm": 0.25, "1000 T nm": 11.0}, "PBEsol": {"100 T nm": 0.27, "1000 T nm": 11.0}, "LAK": {"100 T nm": 0.24, "1000 T nm": 10.0}, "HSE06": {"100 T nm": 0.26, "1000 T nm": 10.0}, "r²SCAN with spin–orbit coupling": {"100 T nm": 0.24, "1000 T nm": 9.4}}, "in_r²SCAN_at_100_T_nm": {"field along x": {"current along x": 0.21, "current along y": 0.2, "current along z": 0.7}, "field along y": {"current along x": 0.2, "current along y": 0.21, "current along z": 0.7}, "field along z": {"current along x": 0.26, "current along y": 0.26, "current along z": 0.33}}}, "Fermi_surface": {"r²SCAN": {"rho_lambda_1e-16_ohm_m2": {"along a": 12.2, "along c": 16.5, "mean": 13.3}, "mean_speed_1e5_m_s": 5.49, "ballistic_conductance_1e15_S_m2": {"(001)": 0.47, "(100)": 0.603, "(110)": 0.575, "(101)": 0.584, "(111)": 0.576}}, "PBEsol": {"rho_lambda_1e-16_ohm_m2": {"along a": 11.9, "along c": 15.9, "mean": 13.0}, "mean_speed_1e5_m_s": 5.32, "ballistic_conductance_1e15_S_m2": {"(001)": 0.49, "(100)": 0.616, "(110)": 0.586, "(101)": 0.595, "(111)": 0.588}}, "LAK": {"rho_lambda_1e-16_ohm_m2": {"along a": 12.4, "along c": 16.9, "mean": 13.6}, "mean_speed_1e5_m_s": 5.46, "ballistic_conductance_1e15_S_m2": {"(001)": 0.458, "(100)": 0.59, "(110)": 0.565, "(101)": 0.573, "(111)": 0.565}}, "HSE06": {"rho_lambda_1e-16_ohm_m2": {"along a": 12.5, "along c": 18.2, "mean": 13.9}, "mean_speed_1e5_m_s": 6.07, "ballistic_conductance_1e15_S_m2": {"(001)": 0.433, "(100)": 0.583, "(110)": 0.557, "(101)": 0.563, "(111)": 0.554}}, "r²SCAN with spin–orbit coupling": {"rho_lambda_1e-16_ohm_m2": {"along a": 12.2, "along c": 16.7, "mean": 13.4}, "mean_speed_1e5_m_s": 5.47, "ballistic_conductance_1e15_S_m2": {"(001)": 0.467, "(100)": 0.601, "(110)": 0.575, "(101)": 0.582, "(111)": 0.575}}}, "at_0_K": {"Hall_coefficient_1e-10_m3_C": {"r²SCAN": {"equal_mean_free_paths": {"field along a": 1.69, "field along c": -0.603, "mean": 0.928}, "equal_relaxation_times": {"field along a": 1.07, "field along c": 1.01, "mean": 1.05}}}, "largest_change_of_a_component_with_finer_meshes_and_sheets_in_r²SCAN": {"equal_mean_free_paths": {"1e-10_m3_C": 0.002, "percent_of_the_largest_component": 0.1}, "equal_relaxation_times": {"1e-10_m3_C": 0.001, "percent_of_the_largest_component": 0.1}}}, "copper_calculated_likewise": {"Hall_coefficient_at_295_K_1e-10_m3_C": {"with_the_phonons'_scattering": {"r²SCAN": -0.399, "PBEsol": -0.389, "RPBE": -0.477}, "equal_mean_free_paths": {"r²SCAN": -0.357, "PBEsol": -0.358, "LAK": -0.35, "HSE06": -0.375}, "equal_relaxation_times": {"r²SCAN": -0.452, "PBEsol": -0.453, "LAK": -0.444, "HSE06": -0.472}}, "transverse_magnetoresistance_at_100_T_nm_percent": {"r²SCAN": 0.027, "PBEsol": 0.027, "LAK": 0.027, "HSE06": 0.028}}, "structure_in_r²SCAN": {"conventional_cell": {"lengths_A": [3.4793, 3.4793, 6.6114], "angles_deg": [90.0, 90.0, 90.0]}, "primitive_vectors_A": [[3.4793, 0.0, 0.0], [0.0, 3.4793, 0.0], [0.0, 0.0, 6.6114]], "fractional_sites": [["Zr", 0.5, 0.0, 0.1443], ["Zr", 0.0, 0.5, 0.8557], ["Ag", 0.5, 0.0, 0.6128], ["Ag", 0.0, 0.5, 0.3872]]}, "notes_on_the_results": {"doubts": ["In HSE06 the program warned of a possible lower state, with a gap or unpaired spins, though true metals can get that warning too. None was searched for.", "For a field along at least one axis, the Hall coefficient's sign depends on the scattering."]}, "run_times": ["r²SCAN relaxation of the crystal, with a search for lower electronic states, in our DFT code (4 atoms): 34 s on 32 vCPUs (AMD EPYC).", "r²SCAN Fermi sheets at 295 K, with their orbits in a magnetic field, in our DFT code (4 atoms): 38 s on 16 vCPUs (AMD EPYC).", "r²SCAN Fermi sheets at 0 K, with their orbits in a magnetic field, in our DFT code, 2 runs (4 atoms): 9 to 17 s each on 16 vCPUs (AMD EPYC).", "PBEsol Fermi sheets at 295 K, with their orbits in a magnetic field, in our DFT code (4 atoms): 81 s on 16 vCPUs (Intel Xeon).", "LAK Fermi sheets at 295 K, with their orbits in a magnetic field, in our DFT code (4 atoms): 31 s on 16 vCPUs (AMD EPYC).", "HSE06 Fermi sheets at 295 K, with their orbits in a magnetic field, in our DFT code (4 atoms): 60 s on 16 vCPUs (AMD EPYC).", "r²SCAN with spin–orbit coupling Fermi sheets at 295 K, with their orbits in a magnetic field, in our DFT code (4 atoms): 116 s on 16 vCPUs (AMD EPYC).", "r²SCAN phonons and their Hall coefficient, in our DFT code (4 atoms): 307 s on 32 vCPUs (Intel Xeon).", "PBEsol relaxation of the crystal, with a search for lower electronic states, in our DFT code (4 atoms): 39 s on 32 vCPUs (AMD EPYC).", "PBEsol phonons and their Hall coefficient, in our DFT code (4 atoms): 220 s on 32 vCPUs (Intel Xeon).", "RPBE relaxation of the crystal, with a search for lower electronic states, in our DFT code (4 atoms): 202 s on 32 vCPUs (Intel Xeon).", "RPBE phonons and their Hall coefficient, in our DFT code (4 atoms): 331 s on 32 vCPUs (Intel Xeon)."]}